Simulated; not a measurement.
{"conductor": "Ru (hcp)", "grain_boundary": "asymmetric 70° boundary (10 -6 -4 1)/(8 -6 -2 -9)", "guest": "C", "series": ["One C atom in each repeat of the asymmetric 70° boundary (10 -6 -4 1)/(8 -6 -2 -9) of Ru (hcp)"], "method_of_the_energies": "Plane-wave PAW DFT in our DFT code, at 0 K, without vibrations or spin–orbit coupling. The periodic cell has 238 atoms, and two boundaries about 16 Å apart, which an inversion makes alike. r²SCAN relaxed its atoms (to 0.015 eV/Å, on a coarser mesh, and without the program's test for saddles) and its third vector. The energies are single points on a mesh of 20 k-points in the whole zone, in a single layer along the normal, with a Gaussian smearing of 0.15 eV extrapolated to none, and with the search for lower electronic states on. Those in PBEsol and RPBE are on r²SCAN's structures, scaled evenly to each method's own bulk volume. The plane waves fade out smoothly around 540 eV in r²SCAN, 510 eV in PBEsol and 510 eV in RPBE. The segregation energy is the cost of moving the guest to the boundary from the perfect crystal, so a negative one favours the boundary. In the perfect crystal the guest has the lowest of 3 forms that r²SCAN relaxed, in holes that a learned potential proposed or in an atom's place. That cell is fixed, and has 144 sites and 66 k-points. Any of the host's atoms that are gained or lost count at the bulk's energy. The clean boundary has the same cutoffs and k-points.", "method_of_the_resistance": "Landauer transmission at zero bias between two semi-infinite perfect crystals, from plane-wave PAW DFT in our DFT code, in r²SCAN, PBEsol and LAK (the meta-GGA of Lebeda, Aschebrock and Kümmel), all on one structure. The junction's potential comes from a slab of 344 atoms, with about 15 Å or more of each crystal, k-points that span 38 Å or more, a Gaussian smearing of 0.1 eV and no search for lower electronic states. Each crystal's potential comes from a bulk run of its own. The plane waves fade out smoothly around 540 eV in r²SCAN, 510 eV in PBEsol and 570 eV in LAK. The conductance per area, G, is averaged over the electrons' energies at 300 K, with the atoms at rest, and is summed over 52 inequivalent k-points in r²SCAN, on a fixed mesh of 10×10. With G₁ and G₂ the perfect crystals' ballistic conductances, the specific resistance is 1/G − (1/G₁ + 1/G₂)/2, a formula that takes the arriving electrons' directions to be randomised. 1 fΩ m² is 10⁻¹⁵ Ω m². The junction is one boundary of the periodic cell, cut midway to the next on each side, and not relaxed again. The program's second, refined self-consistent run was left out.", "structure_found_by": "The clean boundary is the lowest that r²SCAN relaxed after a search on learned potentials. The learned potential PET-MAD relaxed one C atom in each of 152 of the boundary's holes, which gave 94 unlike sites that lie within 4 Å of its plane and beside a disturbed atom. This series takes that potential's three lowest, and others spread evenly over its ranks. This one was number 69 from the lowest, and r²SCAN relaxed it, with no annealing. The guests repeat with the cell.", "tests": "For three lone O and C atoms at such boundaries in Ru and Cu, finer meshes at the boundary changed the segregation energy by at most 0.025 eV (2.5%). A finer sum over k-points, with 15 Å of each crystal in place of 11, changed the added resistance by at most 3% of itself. Thicker grains weren't tested with a guest. Without one, grains about 1.7 times as thick changed the resistance by 7% in MoSi2, by 4% in Cu and by under 2% in seven other conductors. On 15 ordered grain boundaries in 11 conductors, 25 Å of each crystal in the slab changed the resistance by at most 0.5%. As a second code, SIESTA with TBtrans repeated 21 of our smaller general boundaries and faults in PBEsol, on the same structures and by the same formula. Of those, 9 had guests, and all were drawn at random. Our DFT code's whole resistance differed from SIESTA's by a median 0.9%, and by at most 19%.", "lab_check": "We found no usable measurement of what a known amount of an impurity adds to a boundary's resistance. On elemental metals' clean boundaries this method missed its lab check, as in earlier studies, since real polycrystals resisted up to several times as much. These energies haven't been compared with measurements.", "geometry": {"chosen": "At random, from the boundaries with unlike planes on the two sides that fit a small periodic cell, are turned by over 15° and lie over 10° from a symmetric one. It stands for a general boundary, but isn't a draw from a real film's.", "lower grain": {"plane": "(10 -6 -4 1)", "along_x": "[0 -1 1 -2]"}, "upper grain": {"plane": "(8 -6 -2 -9)", "along_x": "[-2 -5 7 0]"}, "disorientation_deg": 70, "that_smallest_equivalent_rotation's_axis_from_the_boundary's_normal_deg": 36, "largest_strain_of_either_grain_in_the_plane_percent": 0.14, "r²SCAN_lattice_constants_A": [2.704, 2.704, 4.262]}, "guests_per_nm2": 0.99, "segregation_energy_eV": {"r²SCAN": -0.12, "PBEsol": -0.01, "RPBE": -0.02}, "resistance": {"r²SCAN": {"specific_resistance_fOhm_m2": 0.79, "conductance_per_fOhm_m2": 0.7024, "perfect_crystal's_ballistic_conductance_per_fOhm_m2": {"lower grain": 1.48, "upper grain": 1.69}, "percent_of_channels_reflected": {"lower grain": 52.6, "upper grain": 58.3}, "percent_that_must_reflect_for_want_of_a_channel_at_the_same_wavevector_of_this_cell": {"lower grain": 0.0, "upper grain": 12.0}, "change_in_the_resistance_on_every_other_k_point_percent": 0.4}, "PBEsol": {"specific_resistance_fOhm_m2": 0.792, "conductance_per_fOhm_m2": 0.6998, "perfect_crystal's_ballistic_conductance_per_fOhm_m2": {"lower grain": 1.48, "upper grain": 1.68}, "percent_of_channels_reflected": {"lower grain": 52.6, "upper grain": 58.3}, "percent_that_must_reflect_for_want_of_a_channel_at_the_same_wavevector_of_this_cell": {"lower grain": 0.0, "upper grain": 13.0}, "change_in_the_resistance_on_every_other_k_point_percent": 0.2}, "LAK": {"specific_resistance_fOhm_m2": 0.797, "conductance_per_fOhm_m2": 0.6991, "perfect_crystal's_ballistic_conductance_per_fOhm_m2": {"lower grain": 1.48, "upper grain": 1.69}, "percent_of_channels_reflected": {"lower grain": 52.9, "upper grain": 58.6}, "percent_that_must_reflect_for_want_of_a_channel_at_the_same_wavevector_of_this_cell": {"lower grain": 0.0, "upper grain": 12.0}, "change_in_the_resistance_on_every_other_k_point_percent": 0.3}}, "its_range_across_methods_as_percent_of_their_mean": 0.9, "resistivity_that_one_such_boundary_across_a_line_every_10_nm_would_add_uOhm_cm": {"r²SCAN": 7.9, "PBEsol": 7.92, "LAK": 7.97}, "the_clean_boundary": {"r²SCAN_energy_J_m2": 2.21, "specific_resistance_fOhm_m2": {"r²SCAN": 0.76, "PBEsol": 0.763, "LAK": 0.765}}, "added_resistance": {"fOhm_m2": {"r²SCAN": 0.03, "PBEsol": 0.03, "LAK": 0.032}, "as_percent_of_the_clean": {"r²SCAN": 4.0, "PBEsol": 3.9, "LAK": 4.2}, "agreement": "Every method has the resistance rise.", "fOhm_m2_on_every_other_k_point": {"r²SCAN": 0.031, "PBEsol": 0.031, "LAK": 0.032}}, "the_boundary": {"about": "In r²SCAN, against the perfect crystal with as many atoms. An atom is disturbed if its dozen or so nearest neighbours lie, as a root mean square, over 0.26 Å from their places on either side. Those counts, the distances and the holes are of the host's atoms alone. A guest's neighbours reach to 1.25 times its shortest bond to another element, allowing for the atoms' sizes.", "guests": [{"height_over_the_boundary's_plane_A": 1.3, "neighbours_A": [["Ru", 1.91], ["Ru", 1.96], ["Ru", 1.98], ["Ru", 2.01]], "Voronoi_volume_A3": 10.1, "Bader_charge_e": -0.71}], "the_guest_in_the_bulk": {"sort": "an added atom", "neighbours_A": [["Ru", 2.0], ["Ru", 2.0], ["Ru", 2.0], ["Ru", 2.0], ["Ru", 2.0], ["Ru", 2.0]], "Voronoi_volume_A3": 8.0, "Bader_charge_e": -0.9}, "farthest_that_a_host_atom_moved_A": 0.79, "with_the_guests": {"repeat's_area_A2": 100.7, "excess_volume_A3_per_A2": 0.37, "disturbed_atoms_per_nm2": 40.7, "thickness_of_their_layer_A": 7.4, "change_in_pairs_within_3.24_A_per_nm2": {"Ru–Ru": -17.9}, "shortest_distances_A": {"Ru–Ru": {"here": 2.4, "in_the_bulk": 2.64}}, "roomiest_hole's_distance_to_its_atoms_A": {"here": 2.12, "in_the_bulk": 1.89}}, "clean": {"repeat's_area_A2": 100.7, "excess_volume_A3_per_A2": 0.29, "disturbed_atoms_per_nm2": 38.7, "thickness_of_their_layer_A": 6.9, "change_in_pairs_within_3.24_A_per_nm2": {"Ru–Ru": -16.9}, "shortest_distances_A": {"Ru–Ru": {"here": 2.39, "in_the_bulk": 2.64}}, "roomiest_hole's_distance_to_its_atoms_A": {"here": 2.11, "in_the_bulk": 1.89}}}, "structure": {"repeat_in_the_plane_A": [[9.7382, 0.0, 0.0], [4.1066, 10.3436, 0.0]], "lower_crystal": {"fills_the_heights_below_A": -0.134, "vectors_A": [[-9.7382, 0.0, 0.0], [-4.1066, -10.3436, 0.0], [-3.7427, -2.0334, 0.2681]], "atoms_A": [["Ru", 5.054, 1.687, -1.586], ["Ru", 3.558, 0.169, -0.022]]}, "atoms_between_A": [["Ru", 3.565, 0.167, -0.012], ["Ru", 10.28, 10.176, 0.012], ["Ru", 3.91, 8.486, 0.289], ["Ru", 6.542, 8.137, 0.321], ["Ru", 9.915, 6.443, 0.536], ["Ru", 2.798, 6.112, 0.566], ["Ru", 6.176, 4.416, 0.781], ["Ru", 8.802, 4.064, 0.8], ["Ru", 2.446, 2.38, 1.033], ["Ru", 5.062, 2.043, 1.089], ["Ru", 8.419, 0.349, 1.301], ["Ru", 1.318, 0.013, 1.358], ["Ru", 8.78, 8.661, 1.594], ["Ru", 11.403, 8.319, 1.665], ["Ru", 5.035, 6.621, 1.878], ["Ru", 7.655, 6.282, 1.925], ["Ru", 11.064, 4.587, 2.097], ["Ru", 3.935, 4.252, 2.15], ["Ru", 7.308, 2.558, 2.409], ["Ru", 9.945, 2.194, 2.411], ["Ru", 6.161, 0.185, 2.672], ["Ru", 3.546, 0.509, 2.676], ["Ru", 3.917, 8.851, 2.919], ["Ru", 6.51, 8.492, 2.972], ["Ru", 9.93, 6.801, 3.229], ["Ru", 2.808, 6.496, 3.269], ["Ru", 8.829, 4.418, 3.421], ["Ru", 6.185, 4.757, 3.492], ["Ru", 2.452, 2.705, 3.734], ["Ru", 5.058, 2.39, 3.756], ["Ru", 8.397, 0.702, 3.926], ["Ru", 1.335, 0.336, 4.048], ["Ru", 8.809, 8.985, 4.209], ["Ru", 11.388, 8.698, 4.364], ["Ru", 7.635, 6.652, 4.553], ["Ru", 5.026, 7.049, 4.623], ["Ru", 3.948, 4.613, 4.769], ["Ru", 11.024, 4.926, 4.781], ["Ru", 9.973, 2.557, 5.007], ["Ru", 7.313, 2.883, 5.053], ["Ru", 6.12, 0.45, 5.371], ["Ru", 3.575, 0.868, 5.401], ["Ru", 8.771, 4.786, 5.943], ["Ru", 9.79, 7.212, 5.97], ["Ru", 12.327, 6.853, 5.978], ["Ru", 7.02, 8.773, 6.05], ["Ru", 6.172, 5.329, 6.267], ["Ru", 8.731, 0.107, 6.302], ["Ru", 5.084, 2.905, 6.317], ["Ru", 2.377, 2.971, 6.53], ["Ru", 1.41, 0.437, 6.68], ["Ru", 4.522, 8.421, 6.686], ["Ru", 3.722, 5.076, 7.184], ["Ru", 9.301, 2.507, 7.362], ["Ru", 11.351, 8.744, 7.391], ["Ru", 10.756, 5.028, 7.485], ["Ru", 6.872, 1.239, 7.57], ["Ru", 7.775, 7.123, 7.883], ["Ru", 8.905, 9.508, 8.075], ["Ru", 4.211, 1.719, 8.235], ["Ru", 8.154, 4.652, 8.262], ["C", 7.149, 2.966, 8.34], ["Ru", 5.192, 6.722, 8.511], ["Ru", 6.24, 9.137, 8.624], ["Ru", 5.533, 4.126, 8.635], ["Ru", 1.681, 1.506, 8.85], ["Ru", 12.209, 6.474, 9.036], ["Ru", 2.819, 3.789, 9.125], ["Ru", 3.616, 8.777, 9.307], ["Ru", 8.866, 1.044, 9.378], ["Ru", 9.625, 6.129, 9.641], ["Ru", 9.997, 3.454, 9.684], ["Ru", 10.736, 8.485, 9.847], ["Ru", 6.16, 0.7, 9.9], ["Ru", 6.952, 5.748, 10.199], ["Ru", 7.373, 3.05, 10.303], ["Ru", 8.091, 8.102, 10.337], ["Ru", 3.57, 0.307, 10.361], ["Ru", 4.35, 5.349, 10.646], ["Ru", 4.702, 2.679, 10.731], ["Ru", 5.071, 10.317, 10.888], ["Ru", 5.463, 7.743, 10.943], ["Ru", 11.491, 4.99, 11.214], ["Ru", 2.117, 2.341, 11.311], ["Ru", 12.192, 9.937, 11.46], ["Ru", 12.594, 7.36, 11.487], ["Ru", 8.878, 4.628, 11.755], ["Ru", 9.232, 1.957, 11.799], ["Ru", 9.573, 9.577, 11.994], ["Ru", 9.973, 6.998, 12.054], ["Ru", 6.208, 4.243, 12.303], ["Ru", 6.588, 1.598, 12.342], ["Ru", 6.97, 9.213, 12.524], ["Ru", 7.352, 6.622, 12.593], ["Ru", 3.609, 3.873, 12.821], ["Ru", 3.981, 1.245, 12.863], ["Ru", 4.341, 8.856, 13.074], ["Ru", 4.724, 6.262, 13.112], ["Ru", 10.717, 3.499, 13.355], ["Ru", 1.358, 0.871, 13.395], ["Ru", 11.466, 8.492, 13.613], ["Ru", 11.843, 5.88, 13.657], ["Ru", 8.098, 3.139, 13.889], ["Ru", 8.476, 0.511, 13.932], ["Ru", 8.841, 8.121, 14.153], ["Ru", 9.223, 5.515, 14.197], ["Ru", 5.474, 2.76, 14.43], ["Ru", 5.85, 0.139, 14.475], ["Ru", 6.216, 7.754, 14.683], ["Ru", 6.595, 5.142, 14.73], ["Ru", 2.856, 2.398, 14.962], ["Ru", 7.338, 10.114, 15.0], ["Ru", 3.6, 7.387, 15.223], ["Ru", 3.977, 4.774, 15.267], ["Ru", 9.971, 2.028, 15.493], ["Ru", 4.715, 9.757, 15.538], ["Ru", 10.716, 7.018, 15.758], ["Ru", 11.093, 4.404, 15.8], ["Ru", 7.351, 1.659, 16.031], ["Ru", 11.832, 9.383, 16.076]], "upper_crystal": {"fills_the_heights_above_A": 16.184, "vectors_A": [[-9.7382, 0.0, 0.0], [-4.1066, -10.3436, 0.0], [0.7426, 4.988, 0.2679]], "atoms_A": [["Ru", 8.092, 6.647, 16.296], ["Ru", 8.47, 4.031, 16.34]]}}, "run_times": ["relaxations of the guest in the boundary's holes, on the learned potential PET-MAD (238 atoms): 542 s on 32 vCPUs (AMD EPYC).", "r²SCAN relaxation of the boundary with its guest, in our DFT code (238 atoms): 24 s on one H200.", "r²SCAN single points of the grains' perfect crystals, in our DFT code, 2 runs (2 atoms): 10 to 12 s each on one H200.", "r²SCAN relaxation of the clean boundary, in our DFT code (236 atoms): 16 s on one H200.", "relaxations of the guest in the perfect crystal's holes, on the learned potential PET-MAD (145 atoms): 63 s on 16 vCPUs (Intel Xeon).", "r²SCAN relaxation of the guest in the perfect crystal, in our DFT code, 3 runs (144 to 145 atoms): 190 to 307 s each on 16 vCPUs (AMD EPYC).", "r²SCAN single point of the perfect supercell, in our DFT code (144 atoms): 56 s on 16 vCPUs (AMD EPYC).", "r²SCAN single point of the guest in the perfect crystal, in our DFT code (145 atoms): 96 s on one H200.", "r²SCAN single point of the perfect supercell, in our DFT code (144 atoms): 72 s on one H200.", "PBEsol relaxation of the bulk, in our DFT code (2 atoms): 8 s on 16 vCPUs (AMD EPYC).", "PBEsol single point of the guest in the perfect crystal, in our DFT code (145 atoms): 54 s on one H200.", "PBEsol single point of the perfect supercell, in our DFT code (144 atoms): 40 s on one H200.", "RPBE relaxation of the bulk, in our DFT code (2 atoms): 9 s on 16 vCPUs (AMD EPYC).", "RPBE single point of the guest in the perfect crystal, in our DFT code (145 atoms): 67 s on one H200.", "RPBE single point of the perfect supercell, in our DFT code (144 atoms): 44 s on one H200.", "r²SCAN single point of the bicrystal with its guests, in our DFT code (238 atoms): 91 s on one H200.", "PBEsol single point of the bicrystal with its guests, in our DFT code (238 atoms): 54 s on one H200.", "PBEsol single points of the grains' perfect crystals, in our DFT code (2 atoms): 13 s on one H200.", "RPBE single point of the bicrystal with its guests, in our DFT code (238 atoms): 63 s on one H200.", "RPBE single points of the grains' perfect crystals, in our DFT code (2 atoms): 9 s on one H200.", "r²SCAN single point of the bicrystal, in our DFT code (236 atoms): 90 s on one H200.", "PBEsol single point of the bicrystal, in our DFT code (236 atoms): 50 s on one H200.", "RPBE single point of the bicrystal, in our DFT code (236 atoms): 46 s on one H200.", "r²SCAN transmission in our DFT code, 2 runs (343 to 344 atoms): 297 to 309 s each on one H200.", "PBEsol transmission in our DFT code, 2 runs (343 to 344 atoms): 279 to 292 s each on one H200.", "LAK transmission in our DFT code, 2 runs (343 to 344 atoms): 324 to 370 s each on one H200.", "r²SCAN relaxation of the boundary with its guests taken out again, in our DFT code (236 atoms): 24 s on one H200."]}